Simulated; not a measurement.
{"formula": "Er2CdS4", "space_group": "Fd-3m", "property": "relaxed structure and ground state", "method": {"name": "r²SCAN", "program": "our DFT code", "in_general": "The crystal is relaxed with density functional theory in our DFT code, a plane-wave PAW code, using r²SCAN, a meta-GGA functional, with spin. DFT starts from a learned potential's guess (PET-MAD or PET-OMat) where that lies near the starting structure, and from the starting structure too where the guess goes far. A few collinear magnetic orders are tried wherever a moment survives, and the relaxation keeps the starting symmetry unless such an order lowers it. All this is at 0 K, for perfectly ordered crystals, without zero-point energy, spin–orbit coupling, a Hubbard U or long-range dispersion forces.", "caveats": ["Holding 4f in the core leaves false steps in formation energy. Beyond La's own error against measurement, our sesquioxides in plain r²SCAN are bound too weakly by 0.4 eV for each Pr, 0.25 for Nd and 0.1 for Sm, and too strongly by up to 0.1 for Tb to Er and 0.2 for Tm.", "The steps are smaller in alloys. The energy above competing phases mostly cancels these steps. A frozen 4f shell overstates the lanthanides' contraction. In our r²SCAN tests against measured cells, insulators' volumes were typically 2% too large with Pr or Nd and 1 to 2% too small with Dy to Tm, against 0.5% too large with Y, La or Lu.", "Our PAW files hold the 4f electrons of Er in the core, as those of a trivalent ion, so its 4f moments and levels are left out unless a method treats that shell by name."]}, "notes": ["Er is calculated as trivalent, with its 4f electrons held in the core, so their moment and levels are left out. Its PAW file is pslibrary's, regenerated by Quantum ESPRESSO 7.5's atomic code with an added f projector that was set by agreement with VASP.", "Holding 4f in the core leaves false steps in formation energy. Beyond La's own error against measurement, our sesquioxides in plain r²SCAN are bound too weakly by 0.4 eV for each Pr, 0.25 for Nd and 0.1 for Sm, and too strongly by up to 0.1 for Tb to Er and 0.2 for Tm. Gd's and Lu's, with 4f in the valence, are 0.15 and 0.2 too weak on that scale. The steps are smaller in alloys. The energy above competing phases mostly cancels these steps. A frozen 4f shell overstates the lanthanides' contraction. In our r²SCAN tests against measured cells, insulators' volumes were typically 2% too large with Pr or Nd and 1 to 2% too small with Dy to Tm, against 0.5% too large with Y, La or Lu."], "structure": {"origin_choice": 2, "cell": {"a": 11.155}, "sites": [["Er", "16c", 0, 0, 0], ["Cd", "8b", 0.375, 0.375, 0.375], ["S", "32e", 0.2425, 0.2425, 0.2425]], "relaxed_in": "r²SCAN", "starting_structure": "a measured one from the Crystallography Open Database", "before_relaxation": {"space_group": "Fd-3m", "origin_choice": 2, "cell": {"a": 11.1}, "sites": [["Er", "16c", 0, 0, 0], ["Cd", "8b", 0.375, 0.375, 0.375], ["S", "32e", 0.2409, 0.2409, 0.2409]]}}, "values": {"volume_Å3_per_atom": 24.78, "density_g_per_cm3": 5.51, "band_gap_eV": 1.58, "least_direct_gap_eV": 1.58, "magnetic_order_without_4f_moments": "none"}, "measured": ["Measured at an unlisted temperature: a = 11.100 Å (Tomas et al., Materials Research Bulletin 13, 857, 1978; COD 1525393). The relaxed volume is 1.5% larger. In the measured cell, the relaxed fractional coordinates put every atom within 0.04 Å of its measured place."], "notes_on_the_results": {"notes": ["Relaxed Er₂CdS₄: space group Fd-3m, 14 atoms in the primitive cell, 24.78 Å³ per atom, 5.51 g/cm³", "Neighbours: Er has 6 S at 2.71 Å [ErS₆ octahedron, angles 86 to 94°]. Cd has 4 S at 2.56 Å [CdS₄ tetrahedron]. S has 1 Cd at 2.56 Å and 3 Er at 2.71 Å. The shortest Er–Er distance is 3.94 Å.", "Formation energy: −1.964 eV per atom, from hcp Er (space group P6_3/mmc; taken without spin, though weak 5d moments would lower it by about 20 meV per atom), hcp Cd (space group P6_3/mmc) and orthorhombic S₈ (space group Fddd).", "Magnetism: no moments survive from a start with parallel spins. Er's 4f moment is left out, since its 4f electrons are held in the core.", "Band gap (r²SCAN): 1.58 eV, direct, at Γ."]}, "run_times": {"this_calculation": ["Our DFT code, r²SCAN single point, 2 runs (14 atoms): 12 s (5×5×5 k-mesh) and 27 s (3×3×3 k-mesh, spin-polarised) on 4 vCPUs (Intel Xeon).", "Our DFT code, r²SCAN relaxation (14 atoms, 3×3×3 k-mesh, 5 steps): 19 s on 4 vCPUs (Intel Xeon).", "Our DFT code, r²SCAN single point with band energies, 2 runs (14 atoms, 3×3×3 k-mesh): 16 s (bands at 2 k-points) and 24 s (bands at 20 k-points) on 4 vCPUs (Intel Xeon).", "Together these used 6.5 vCPU-minutes."]}}